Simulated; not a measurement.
{"formula": "Sr3LaNi2O8", "space_group": "Amm2", "property": "a calculation that gave no result", "of": {"calculation": "magnetocrystalline anisotropy", "settings": {"functional": "r2SCAN", "self-consistent": false}}, "method": {"name": "magnetocrystalline anisotropy, for the crystal as relaxed in r²SCAN+U (U = 2.4 eV on Ni)", "program": "dft"}, "notes": ["The remaining notes are on the crystal's structure and ground state.", "r²SCAN+U can choose the wrong magnetic order, or give one to a crystal that really has none."], "caution": "The crystal's structure or ground state is in some doubt; see the notes after the results.", "structure": {"cell": {"a": 5.41, "b": 5.415, "c": 12.275}, "sites": [["Sr", "2a", 0, 0, 0], ["Sr", "2a", 0, 0, 0.2802], ["Sr", "2b", 0.5, 0, 0.4964], ["La", "2b", 0.5, 0, 0.7773], ["Ni", "2a", 0, 0, 0.6367], ["Ni", "2b", 0.5, 0, 0.1359], ["O", "2a", 0, 0, 0.4815], ["O", "2a", 0, 0, 0.797], ["O", "2b", 0.5, 0, 0.2946], ["O", "2b", 0.5, 0, 0.9748], ["O", "8f", 0.2544, 0.2455, 0.6414]], "relaxed_in": "r²SCAN+U (U = 2.4 eV on Ni)", "starting_structure": "a calculated one from the Materials Project"}, "ground_state": {"method": "r²SCAN+U", "program": "dft", "energy_above_hull_meV_per_atom": 0, "magnetic_order": "ferromagnetic", "kind_of_order_is_decided_in_this_method": false}, "notes_on_the_results": {"notes": ["The anisotropy is not settled, since the spins' response to spin–orbit coupling could not be solved.", "The remaining notes are on the crystal's structure and ground state.", "The magnetic order is undecided, since the lowest states are too close to rank with confidence.", "The crystal comes out as a metal with its U, which suits insulators: a U favours moments, and an order of charges or orbitals that would open a gap can be missed."]}, "run_times": {"this_calculation": ["r²SCAN single point with force-theorem magnetic anisotropy, stopped by an error (14 atoms, 256 k-points, spin-polarised): 84 s on 16 vCPUs (AMD EPYC)."]}}